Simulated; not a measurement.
{"property": "capture of carriers at a defect's level", "host": "monoclinic ZrO₂", "formula": "ZrO2", "space_group": "P2_1/c", "defect": "an interstitial O", "symbol": "O_i", "level": "(-1/-2)", "series": ["Capture at the levels of O_i in monoclinic ZrO₂", "Capture at the (-1/-2) level of O_i in monoclinic ZrO₂, alone and with a neighbouring defect", "Capture at the (-1/-2) level of interstitials in monoclinic ZrO₂", "Capture at the (-1/-2) level of interstitial O, in several hosts"], "method": "Every value is calculated by DFT, and not measured, in our plane-wave PAW DFT code. Each is under its method's name: the screened hybrid HSE06; DD-r²SCAN, which is r²SCAN with a share of 1/ε∞ = 0.206 of unscreened exact exchange; the middle-range hybrid HISS; or plain r²SCAN, whose gap is too narrow. The cell has 144 sites, on r²SCAN's lattice, with one mean-value k-point and smooth cutoffs centred on 510 eV (HSE06 and HISS) and 540 eV (DD-r²SCAN and r²SCAN). Each charge's start came from a search of many sites, shapes and spins in r²SCAN and HSE06, on an earlier build. HSE06 relaxed those starts. To find two states that a downhill path joins, one charge's structure is then given the other charge and relaxed. Each method relaxed both states at those spins, and followed each along the line through the minima, with closed shells kept unpolarised. Lower electronic states were searched for at both minima's structures, and not at the other points. The points take a looser SCF tolerance than the default, which moved a test's energy by under 0.2 meV. Where the carrier leaves its orbital on the defect, the difference of the two curves is extended as a straight line. Levels have Kumagai and Oba's correction (Phys. Rev. B 89, 195205), and count from that method's own band edges. The ions beyond the cell are added, as a second vibration that a point charge displaces, to the relaxation energies, Huang–Rhys factors, light, barriers and cross-sections. Cross-sections follow Alkauskas, Yan and Van de Walle (Phys. Rev. B 90, 075202), on each method's anharmonic curves. All take HSE06's electron–phonon coupling with the bands within 26 meV of the edge, uncorrected for the cell's charge, and a point charge's Sommerfeld factor at HSE06's harmonic mean mass. That analysis is by our own code. There is no spin–orbit coupling, dispersion term, vibrational entropy or narrowing of the gap by vibrations.", "lab_check": {"result": "This kind missed most of the marks that were set before it was compared with measurements. Only its levels passed. The figures are HSE06's, mostly for Si, Ge and GaN, and no gate oxide or silicon nitride was checked.", "levels": "Passed in HSE06 and DD-r²SCAN, and missed in the other two. 55 of 57 were found, and missed by 0.13 eV on average (10% of the gap), and by up to 0.67. DD-r²SCAN's missed by 0.13, HISS's by 0.18 and r²SCAN's by 0.28. Differences within a host missed by 0.14 eV, which is 90% of their mean size, though those over 0.2 eV had the right sign in 93% of pairs. The only three in oxides (Ga₂O₃ and ZnO) were all about 0.4 eV too shallow (34 to 71% of their depth). HSE06's gaps of GaN and AlN are 8% too narrow, and the other hybrids' 5 to 16% too wide. Oxides' gaps may be further off.", "relaxation_energies": "Missed. 20 were too large by 0.17 eV on average (53% of the measured mean), as an offset and not a factor, and the other hybrids' were larger still. In GaN about 0.07 eV of that comes from how the measured ones are defined. Changes within a host were good to 28%, and those over 0.1 eV had the right sign in 96% of pairs. Ten phonon energies were 37% too low, largely as they leave out the ions beyond the cell.", "light": "Missed. All 16 energies were too low, by 0.45 eV on average (17%; DD-r²SCAN's missed by 12% and HISS's by 11%) and by up to 1.3 in ZnO, though changes over 0.2 eV within a host all had the right sign. Ten widths in GaN were within 11% on average, but their order was unreliable.", "cross_sections": "Missed badly. 30 of 44 got a value. The 16 that release under three times their relaxation energy were off by a median factor of 10, and by up to 10⁵. The other 14 were off by a median factor of about 6,000, and by up to 10¹⁰ or more, nearly all too low, as were all 7 at attractive centres.", "barriers": "Missed. The cross-sections' own had a value for only 11, which missed by 0.02 eV on average, or as much as their size. Of the 16 classical barriers on the curves, 8 were under 0.1 eV, and the rest were 0.12 to 2.3 eV. So a high barrier or a small cross-section here doesn't show that the real capture is slow."}, "known_error": "A random sample, of 69 levels of 25 defects, was repeated in HSE06 in a cell about twice as large, at one k-point. In gaps over 2 eV the levels moved by 0.3% of the gap on average, the relaxation energies by 1.5% of their mean and the barriers by 5% of theirs. In narrower gaps those were 1.3%, 7% and 27%, the last mostly in a few cases. Cross-sections typically moved under twofold, but at worst by over 10⁵ (in Ge). By the later, fuller set of those repeats, about one in nine distances between the minima, and one in seven Huang–Rhys factors, moved by 10% or more. Searching 26 crossings in all coordinates changed their barriers by about 20% of their mean, and lowered 5 by over 0.1 eV. In a small cell, VASP's HSE06 repeated 172 sums of the two relaxation energies to 0.3% of their mean in the wider gaps, and to 0.5% in the narrower. In one more it ended in another electronic state, and was 55% higher. A barrier that rests on an extended curve is rough. Searching 61 defects again, with three times the random moves, found a lower state at 7 of their 183 stable charges (4%).", "definitions": "Q is the mass-weighted distance along the straight line from the higher charge's minimum (x = 0) to the lower's (x = 1). A charge's relaxation energy is its energy at the other's structure above its own minimum. Its phonon energy is from the cell's curvature along Q about that minimum, and its Huang–Rhys factor counts the phonons in its relaxation. A barrier on the curves is the least classical energy at which the two states meet, with the carrier at its band's edge. Tunnelling or a crossing off the line can make a real activation energy far lower, and a repulsive centre's field adds to it. Marcus's is (released − λ)²/4λ, for the mean relaxation energy λ, where the two are within twofold. A capture is inverted if it releases more than the final charge's relaxation energy. Light's energies are vertical ones, between the level and that band's edge. They're given where they lie in the gap and both charges keep the carrier on the defect, and don't show that it glows. A width is at half height, for a Gaussian. It takes one vibration along the line for all those in the cell, and so is narrower than they would give wherever soft and stiff ones both take part. A cross-section is for direct capture by many phonons alone, into one final structure, and is the coefficient over √(3kT/m), with the density-of-states mass. It leaves out capture through excited or hydrogen-like states, other vibrations, Auger capture and light, so a real one can be far larger. The carrier is taken to be in its band, though many oxides trap holes by themselves. A host's atom between the sites, with an empty site beside it, has sometimes just swung aside by about 1 Å, with its bonds whole. A small v is a vacancy.", "notes_with_values_in_HSE06_unless_they_name_another_method": ["In this host HSE06 traps a hole with no defect, about 0.18 eV from its band's edge. So a defect binds one only by as much as its level is deeper than that."], "band_gap_eV": {"HSE06": 5.29, "DD-r²SCAN": 6.01, "HISS": 6.14, "r²SCAN": 4.15}, "level_above_valence_band_eV": {"HSE06": 2.07, "DD-r²SCAN": 2.45, "HISS": 2.59, "r²SCAN": 1.33}, "distance_between_the_minima_u½Å": {"HSE06": 3.56, "DD-r²SCAN": 3.56, "HISS": 3.52, "r²SCAN": 3.56}, "longest_move_of_an_atom_Å": {"HSE06": 0.39, "DD-r²SCAN": 0.38, "HISS": 0.35, "r²SCAN": 0.4}, "part_of_each_relaxation_energy_from_ions_beyond_the_cell_eV": 0.27, "states": [{"charge": -1, "net_spin_μB": 1, "structure_in_HSE06": "One O lies between the sites, with 4 O at 2.03 to 2.59 Å and 3 Zr at 2.11 to 2.36 Å.", "relaxation_is_a_rough_one_from_an_extended_curve_in": "r²SCAN", "relaxation_energy_eV": {"HSE06": 1.54, "DD-r²SCAN": 1.59, "HISS": 1.72, "r²SCAN": 1.3}, "phonon_energy_meV": {"HSE06": 31, "DD-r²SCAN": 31, "HISS": 32, "r²SCAN": 28}, "Huang_Rhys_factor": {"HSE06": 45.0, "DD-r²SCAN": 46.0, "HISS": 48.0, "r²SCAN": 40.0}}, {"charge": -2, "net_spin_μB": 0, "structure_in_HSE06": "One O lies between the sites, with 3 Zr at 2.08 to 2.18 Å and 5 O at 2.34 to 2.61 Å. Of the host's other atoms, these have drawn together: O–Zr from 3.74 to 2.79 Å.", "relaxation_energy_eV": {"HSE06": 1.88, "DD-r²SCAN": 1.91, "HISS": 2.0, "r²SCAN": 1.69}, "phonon_energy_meV": {"HSE06": 33, "DD-r²SCAN": 33, "HISS": 35, "r²SCAN": 31}, "Huang_Rhys_factor": {"HSE06": 52.0, "DD-r²SCAN": 52.0, "HISS": 53.0, "r²SCAN": 48.0}}], "electron_capture": {"reaction": "O_i(-1) + e⁻ → O_i(-2)", "centre": "repulsive", "energy_released_eV": {"HSE06": 3.22, "DD-r²SCAN": 3.56, "HISS": 3.54, "r²SCAN": 2.82}, "Marcus's_barrier_eV": {"HSE06": 0.33, "DD-r²SCAN": 0.47, "HISS": 0.38, "r²SCAN": 0.29}, "emitted_light_eV": {"HSE06": 1.34, "DD-r²SCAN": 1.65, "HISS": 1.55, "r²SCAN": 1.13}, "its_width_at_0_K_eV": {"HSE06": 0.66, "DD-r²SCAN": 0.66, "HISS": 0.69, "r²SCAN": 0.62}, "absorbed_light_that_frees_the_carrier_eV": {"HSE06": 4.75, "DD-r²SCAN": 5.15, "HISS": 5.26}, "direct_multiphonon_cross_section_at_300_K_cm²": {"HSE06": 2.8e-19, "DD-r²SCAN": 1.5e-20, "HISS": 6e-20, "r²SCAN": 1e-18}, "its_range_among_the_hybrids_in_decades": 1.3, "in_HSE06": {"coupling_eV_per_u½Å": 0.017, "coupling_taken_at": "O_i(-2)", "Sommerfeld_factor_at_300_K": 0.012, "coefficient_at_300_K_cm³_per_s": 1.9e-12, "cross_section_cm²": {"150 K": 1.1e-20, "450 K": 2e-18}, "its_activation_energy_near_300_K_eV": 0.13}}, "hole_capture": {"reaction": "O_i(-2) + h⁺ → O_i(-1)", "centre": "attractive", "energy_released_eV": {"HSE06": 2.07, "DD-r²SCAN": 2.45, "HISS": 2.59, "r²SCAN": 1.33}, "barrier_rests_on_an_extended_curve_in": "HSE06, DD-r²SCAN, HISS and r²SCAN", "barrier_on_the_curves_eV": {"HSE06": 0.07, "r²SCAN": 0.0}, "Marcus's_barrier_eV": {"HSE06": 0.02, "DD-r²SCAN": 0.07, "HISS": 0.07, "r²SCAN": 0.0}, "emitted_light_eV": {"HSE06": 0.54, "DD-r²SCAN": 0.86, "HISS": 0.87}, "its_width_at_0_K_eV": {"DD-r²SCAN": 0.55, "HISS": 0.58}, "absorbed_light_that_frees_the_carrier_eV": {"HSE06": 3.95, "DD-r²SCAN": 4.36, "HISS": 4.59, "r²SCAN": 3.02}, "doubts_on_the_cross_section": "A value over 1.3e-14 cm² passes what s-wave scattering allows at 300 K, so it only shows that the capture is very fast.", "direct_multiphonon_cross_section_at_300_K_cm²": {"HSE06": 1.1e-14, "DD-r²SCAN": 1.1e-15, "HISS": 1.4e-15, "r²SCAN": 5.9e-14}, "its_range_among_the_hybrids_in_decades": 1.0, "in_HSE06": {"coupling_eV_per_u½Å": 0.0068, "coupling_taken_at": "O_i(-1)", "Sommerfeld_factor_at_300_K": 26.0, "coefficient_at_300_K_cm³_per_s": 6.9e-08, "cross_section_cm²": {"150 K": 1.4e-14, "450 K": 9.9e-15}, "its_activation_energy_near_300_K_eV": -0.01}}, "agreement_between_methods": {"the_level_lies": {"in the gap's lower half": "HSE06, DD-r²SCAN, HISS and r²SCAN"}, "the_lower_barrier_on_the_curves_is": {"the hole's": "HSE06, DD-r²SCAN, HISS and r²SCAN"}, "the_electron's_capture_is": {"inverted": "HSE06, DD-r²SCAN, HISS and r²SCAN"}, "the_hole's_capture_is": {"inverted": "HSE06, DD-r²SCAN, HISS and r²SCAN"}, "range_of_λ_among_the_hybrids_as_percent_of_its_mean": 8}, "atoms_in_HSE06": {"orbital_that_takes_the_carrier": "By Löwdin's projections at x = 0.5 and one k-point, which can make like atoms differ, it has 51% on O1 (mostly p) and 30% on O2 (mostly p), and 1% on the half of the atoms that is furthest from the defect.", "bonds_and_near_distances_that_change_most_Å_from_-1_to_-2": ["O1–O2 2.04 → 2.39", "O3–Zr4 3.100 → 2.791", "Zr3–O1 2.363 → 2.077", "O11–Zr3 2.267 → 2.503", "Zr1–O9 2.308 → 2.461", "Zr3–O8 2.376 → 2.479", "O10–Zr3 2.363 → 2.466"], "columns": "atom | place at x = 0, in Å from the defect's middle | move to x = 1, in Å | moments at x = 0 and 1, in μB | Bader charges likewise", "nearest_atoms": ["O1 | 0.00 0.00 0.00 | 0.12 0.13 0.35 | 0.56 0.00 | -0.96 -1.31", "O2 | 0.29 -1.59 -1.24 | -0.01 -0.03 -0.03 | 0.37 0.00 | -1.12 -1.32", "Zr1 | 1.26 0.28 -1.66 | -0.08 -0.06 0.11 | -0.01 0.00 | 2.73 2.72", "Zr2 | 0.81 -1.84 0.90 | -0.06 0.03 -0.01 | 0.00 0.00 | 2.72 2.70", "O3 | -0.52 -0.82 2.11 | -0.09 -0.22 0.13 | 0.01 0.00 | -1.31 -1.32", "Zr3 | -1.85 0.59 1.35 | 0.17 -0.05 -0.06 | 0.01 0.00 | 2.74 2.71", "O4 | -0.86 2.27 0.68 | -0.09 0.13 0.02 | 0.03 0.00 | -1.32 -1.32", "O5 | -0.37 1.48 -2.10 | -0.07 -0.08 0.09 | 0.00 0.00 | -1.33 -1.34", "O6 | 2.51 -0.83 -0.03 | 0.01 -0.01 0.01 | 0.00 0.00 | -1.39 -1.39", "O7 | 2.04 1.77 -0.28 | 0.01 0.01 0.00 | 0.01 0.00 | -1.38 -1.38", "O8 | -3.12 1.71 -0.31 | -0.02 0.00 -0.01 | 0.00 0.00 | -1.39 -1.39", "O9 | 2.45 1.81 -2.91 | 0.00 0.01 -0.01 | 0.00 0.00 | -1.39 -1.39", "O10 | -3.18 -0.90 2.62 | -0.02 0.01 -0.01 | 0.00 0.00 | -1.38 -1.38", "O11 | -3.52 1.76 2.32 | -0.03 0.03 0.04 | 0.00 0.00 | -1.40 -1.40", "Zr4 | -2.42 -2.35 4.02 | 0.04 0.04 -0.03 | 0.00 0.00 | 2.74 2.74"]}, "curves_in_HSE06": {"columns": "x | Q in u½Å | the cell's energy in eV above its own minimum, of O_i(-1) | of O_i(-2). Brackets mark a point that the curve leaves out, as one charge's electrons are changing their state there or before it, and a dash one that wasn't obtained.", "points": ["-1.26 | -4.48 | 2.606 | –", "-0.95 | -3.36 | 1.416 | (5.554)", "-0.64 | -2.26 | 0.616 | 4.195", "-0.32 | -1.14 | 0.151 | 2.789", "0.00 | 0.00 | 0.000 | 1.611", "0.25 | 0.89 | 0.085 | 0.912", "0.50 | 1.78 | 0.334 | 0.408", "0.75 | 2.67 | 0.734 | 0.103", "1.00 | 3.56 | 1.267 | 0.000", "1.29 | 4.59 | (1.753) | 0.144", "1.59 | 5.67 | – | 0.605", "1.90 | 6.76 | – | 1.405", "2.22 | 7.89 | – | 2.603"]}, "host_crystal": {"primitive_cell_Å": ["5.1534 0.0000 -0.0098", "0.0000 5.2249 0.0000", "-0.8617 0.0000 5.2606"], "supercell_matrix": [[-1, -2, -1], [1, -2, 1], [-2, 1, 1]], "nearest_image_Å": 12.5, "means_over_directions_in_r²SCAN": {"optical_permittivity": 4.86, "static_permittivity": 20.1, "mean_longitudinal_optical_phonon_meV": 87}, "masses_of_one_band_and_valley_in_HSE06": {"electron": {"density_of_states": 3.1, "harmonic_mean": 1.4}, "hole": {"density_of_states": 3.3, "harmonic_mean": 2.6}}}, "notes_on_the_results": {"notes_with_values_in_HSE06_unless_they_name_another_method": ["O_i(-1) is never the lowest charge (a negative U), by at least 0.44 eV: 0 and -2 are equal at 2.51 eV from the valence band's edge."]}, "run_times": ["HSE06 relaxation and search for lower electronic states in our DFT code, 3 runs (145 atoms): 23 to 31 s each on one H100.", "HSE06 in our DFT code: both charges' relaxations, the points of both curves, and the searches for lower electronic states (145 atoms): 156 s on one H100.", "HSE06 relaxation of the perfect supercell, and band edges in the primitive cell, in our DFT code (144 atoms): 16 s on one H200.", "HSE06 electron–phonon couplings with the band edges in our DFT code (145 atoms): 123 s on one H100.", "DD-r²SCAN in our DFT code: both charges' relaxations, the points of both curves, and the searches for lower electronic states (145 atoms): 232 s on one H100.", "DD-r²SCAN relaxation of the perfect supercell, and band edges in the primitive cell, in our DFT code (144 atoms): 24 s on one H200.", "HISS in our DFT code: both charges' relaxations, the points of both curves, and the searches for lower electronic states (145 atoms): 205 s on one H100.", "HISS relaxation of the perfect supercell, and band edges in the primitive cell, in our DFT code (144 atoms): 33 s on one H200.", "r²SCAN in our DFT code: both charges' relaxations, the points of both curves, and the searches for lower electronic states (145 atoms): 697 s on 32 vCPUs (AMD EPYC 9755).", "r²SCAN relaxation of the perfect supercell, and band edges in the primitive cell, in our DFT code (144 atoms): 12 s on 32 vCPUs (AMD EPYC)."]}